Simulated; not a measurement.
{"material": "amorphous Ge₁₃Te₈₇", "family": "selector and phase-change alloys", "design": {"base": "Te", "second": "Ge", "second_percent": 13, "third": null, "third_percent": 0, "fourth": null, "fourth_percent": 0}, "nominal_atomic_percent": {"Ge": 13.0, "Te": 87.0}, "method": "One cell of this glass, which learned potentials quenched from the melt and DFT then relaxed. One cell's values scatter about the glass's. The melts were cooled under a load, which was chosen to bring six trial glasses near their measured densities. So fast a quench leaves more disorder than a real glass has, and the composition may really crystallise or unmix. VASP then calculated the cells in r²SCAN+rVV10 at one k-point, without spin. A cell counts as relaxed if no force is over 0.15 eV/Å. A learned potential proposes how the ions follow a strain or a field, and directions in which it slides are pinned. That can leave one cell's modulus a fifth too high. The moduli are Voigt's averages, an upper bound. Neighbours are counted within 0.4 Å of the sum of their covalent radii but not across four-membered rings, and their means are over the atoms. The mean bond length averages each kind of bond's median. The formation energy is from the elements' crystals and molecules, whose runs had their own cutoff and k-meshes, with no correction. The electrons' responses are plain r²SCAN's. The spectrum is of independent electrons on a finer mesh, with the empty bands raised by HSE06's shift. Tauc's line is fitted where α is 100,000 to 400,000 per cm. The index is at 1550 nm, from that spectrum alone. The index leaves out the defects' absorption, below the Tauc gap or under 0.25 eV in r²SCAN. A nearly gapless cell's index can be a fifth from the others'.", "check_against_measurements": {"summary": "Against measurements on chalcogenide films and glasses, this method's mean error, and its root-mean-square error in a change, were: density 3% low and 4% (32 cases, and 1 with no value); Young's modulus 14% low and 20% (32 cases); index 7% high and 11% (18 cases); dielectric constant κ 4% high and 24% (8 cases, and 2 with no value); Tauc gap 22% low and 29% (27 cases). Over amorphous materials of all sorts, they were 1% high and 2% for 50 bond lengths, and 1% high and 13% for 53 coordination numbers. Between like materials the Tauc gap did no better than predicting no change. There were too few cases to judge dielectric constant κ. No formation energy or thermal conductivity was compared.", "properties": {"density": {"bar": "met", "least_change_taken_as_resolved": "10%"}, "Young's modulus": {"bar": "missed, with an error in a change of 20%, against a bar of 13% and 44% for predicting no change", "least_change_taken_as_resolved": "22%"}, "refractive index": {"bar": "missed, with an error in a change of 11%, against a bar of 3.5% and 22% for predicting no change", "least_change_taken_as_resolved": "13%"}, "mean bond length": {"bar": "missed, with an error in a change of 2.7% among films, against a bar of 2% and 22% for predicting no change", "least_change_taken_as_resolved": "4%"}, "mean coordination number": {"bar": "missed, with an error in a change of 13% (15% among films), against a bar of 10% and 69% for predicting no change", "least_change_taken_as_resolved": "17%"}}, "failed": {"Tauc gap, between like materials": "an error in a change of 29%, against a bar of 9% and 24% for predicting no change"}}, "atoms_in_the_cell": {"Ge": 13, "Te": 87}, "density_g_per_cm3": 5.589, "youngs_modulus_gpa": 18.89, "mean_coordination": 2.54, "mean_bond_length_angstrom": 2.766, "formation_energy_ev_per_atom": 0.097, "refractive_index": 4.881, "tauc_gap_ev": 0.448, "bulk_modulus_gpa": 15.43, "shear_modulus_gpa": 7.288, "hse06_gap_between_levels_at_gamma_ev": 0.417, "failures": ["It gave no response to a field. Its gap in r²SCAN is under 0.25 eV, which is too narrow for a finite field."], "structure_from_the_learned_potential": {"cubic_cell_side_angstrom": 15.061, "positions_angstrom": {"Ge": [[9.311, 6.169, 11.972], [10.818, 1.307, 6.347], [12.977, 12.978, 5.532], [8.385, 11.309, 14.712], [2.993, 3.621, 0.606], [14.592, 5.586, 14.809], [3.498, 7.516, 0.853], [7.363, 0.521, 8.714], [4.616, 11.017, 1.727], [11.524, 5.12, 2.717], [4.173, 14.955, 11.358], [9.959, 12.962, 7.528], [6.21, 5.683, 10.855]], "Te": [[0.224, 8.807, 0.721], [0.369, 8.189, 10.999], [5.914, 1.138, 12.865], [1.588, 7.589, 6.275], [2.118, 3.857, 4.934], [13.444, 3.365, 3.197], [9.149, 14.455, 10.287], [1.33, 1.813, 8.304], [1.937, 1.468, 1.552], [10.488, 2.178, 8.925], [4.556, 7.385, 11.933], [8.706, 13.852, 14.511], [9.438, 13.846, 3.301], [11.489, 4.718, 12.0], [0.353, 14.341, 10.253], [13.83, 14.217, 3.32], [13.81, 2.758, 9.065], [9.282, 3.461, 4.883], [12.307, 10.642, 9.441], [14.818, 12.534, 12.361], [7.266, 12.725, 11.411], [2.495, 9.094, 14.093], [10.809, 5.876, 5.093], [7.438, 4.563, 12.89], [2.592, 12.574, 0.983], [9.239, 10.495, 8.53], [1.043, 5.16, 12.531], [9.099, 2.042, 0.542], [8.252, 6.826, 9.624], [9.488, 4.705, 1.081], [4.924, 3.71, 9.65], [7.841, 3.089, 8.706], [3.735, 8.924, 3.026], [6.527, 10.969, 9.336], [0.154, 10.67, 9.684], [8.171, 14.723, 6.357], [6.503, 12.115, 3.153], [12.371, 8.404, 4.26], [14.695, 14.085, 14.688], [3.715, 6.181, 5.049], [1.682, 12.432, 3.583], [14.88, 11.348, 6.234], [1.636, 5.674, 1.513], [9.904, 2.428, 12.483], [9.004, 10.242, 12.35], [5.768, 12.368, 5.839], [11.831, 11.871, 12.011], [2.599, 5.121, 8.892], [3.677, 12.498, 12.255], [4.589, 1.948, 5.154], [14.867, 10.155, 3.652], [5.83, 8.441, 7.219], [5.037, 14.401, 14.828], [13.297, 9.991, 14.151], [12.929, 7.939, 12.304], [9.88, 7.955, 13.804], [5.679, 6.405, 0.01], [11.497, 0.726, 3.291], [14.124, 2.894, 0.227], [8.042, 8.718, 5.599], [12.435, 14.429, 7.634], [14.086, 2.666, 12.444], [1.875, 1.14, 11.749], [7.813, 1.103, 2.954], [3.329, 3.649, 13.069], [14.887, 5.65, 5.282], [6.866, 4.791, 5.439], [3.37, 7.798, 9.428], [11.919, 11.815, 1.749], [3.434, 11.342, 9.765], [10.768, 11.661, 5.201], [9.731, 10.123, 1.513], [4.856, 14.909, 8.834], [13.041, 8.648, 7.203], [13.036, 3.096, 6.217], [11.703, 13.903, 14.76], [5.967, 10.273, 14.66], [12.477, 7.232, 1.579], [11.879, 6.531, 8.588], [5.445, 3.87, 1.376], [2.905, 14.889, 5.648], [12.096, 0.647, 12.236], [4.66, 0.857, 2.239], [3.924, 10.341, 6.188], [7.175, 6.872, 3.685], [14.368, 5.655, 9.517], [0.367, 1.209, 5.718]]}}, "structure_relaxed_by_dft": {"cubic_cell_side_angstrom": 15.296, "positions_angstrom": {"Ge": [[9.318, 6.209, 12.275], [10.788, 1.469, 6.359], [13.07, 13.23, 5.349], [8.367, 11.381, 14.94], [3.125, 3.668, 0.694], [14.899, 5.363, 15.27], [3.462, 7.693, 1.009], [7.422, 0.507, 8.954], [4.861, 11.072, 2.003], [11.571, 5.241, 2.684], [4.095, 15.203, 11.556], [10.184, 13.184, 7.249], [6.185, 5.679, 11.203]], "Te": [[15.223, 8.67, 0.574], [0.324, 8.277, 11.057], [5.685, 1.263, 13.175], [1.699, 7.912, 6.348], [2.011, 4.038, 5.271], [13.383, 3.35, 2.941], [9.147, 14.779, 10.638], [1.339, 1.591, 8.036], [1.924, 1.785, 1.965], [10.57, 2.265, 8.944], [4.432, 7.338, 12.199], [8.887, 13.959, 14.873], [9.755, 13.844, 2.3], [11.6, 4.955, 12.482], [0.688, 14.521, 9.856], [13.87, 14.444, 3.08], [13.984, 2.718, 8.83], [9.353, 3.581, 4.945], [12.523, 10.875, 9.29], [0.158, 12.509, 11.995], [7.194, 13.282, 12.006], [2.402, 9.241, 14.507], [11.008, 5.895, 5.149], [7.49, 4.565, 13.191], [2.905, 12.679, 1.301], [9.674, 11.27, 8.916], [1.115, 5.415, 12.98], [8.987, 2.15, 0.722], [8.223, 6.802, 9.957], [9.428, 4.839, 1.164], [4.977, 3.759, 9.849], [7.853, 3.079, 8.829], [3.784, 9.015, 3.227], [6.473, 10.764, 11.04], [0.32, 10.621, 9.51], [8.324, 14.974, 6.537], [6.849, 11.806, 3.552], [12.514, 8.504, 4.268], [15.278, 14.181, 14.467], [3.742, 6.215, 5.368], [1.619, 12.578, 3.764], [14.854, 11.459, 6.101], [1.741, 5.723, 1.684], [10.228, 2.52, 12.688], [9.356, 10.444, 12.662], [5.791, 12.53, 6.033], [12.533, 12.376, 11.768], [2.615, 5.156, 9.154], [3.386, 12.789, 12.557], [4.751, 2.029, 5.398], [15.047, 10.309, 3.514], [6.213, 8.63, 7.668], [4.605, 14.818, 15.214], [13.591, 10.195, 14.102], [13.079, 8.254, 12.195], [9.945, 8.086, 13.999], [5.639, 6.56, 0.136], [11.66, 0.808, 2.615], [14.972, 2.515, 15.231], [8.428, 8.974, 6.105], [12.465, 14.612, 7.539], [14.499, 3.217, 12.546], [1.782, 1.187, 11.562], [7.776, 0.978, 2.986], [3.327, 3.561, 13.323], [15.132, 5.827, 5.854], [7.013, 5.116, 5.497], [3.406, 7.781, 9.616], [11.906, 12.009, 1.637], [3.876, 11.418, 10.163], [10.791, 11.998, 4.999], [9.743, 10.224, 1.539], [4.955, 14.955, 9.058], [13.307, 8.45, 7.229], [13.314, 3.122, 5.984], [12.547, 14.398, 14.411], [5.872, 10.508, 14.93], [12.356, 7.473, 1.555], [12.192, 6.51, 8.879], [5.512, 4.09, 1.559], [3.057, 15.231, 6.0], [12.432, 0.865, 12.13], [4.842, 0.984, 2.539], [4.196, 10.331, 6.61], [7.506, 7.327, 4.014], [14.631, 5.394, 9.628], [0.318, 1.076, 5.477]]}}, "run_times": ["melt and quench on a learned NEP in LAMMPS, and an anneal on PET-MAD-S 1.6, 6 runs (100 atoms): 631 to 762 s each on 4 vCPUs (AMD EPYC, Intel Xeon).", "r²SCAN+rVV10 relaxation in VASP, 6 runs (100 atoms): 1,073 to 3,119 s each on 16 vCPUs (AMD EPYC, Intel Xeon).", "r²SCAN response to a field in VASP, 3 runs (100 atoms): 1,864 to 11,596 s each on 16 vCPUs (AMD EPYC, Intel Xeon).", "r²SCAN+rVV10 force constants in VASP, 3 runs (100 atoms): 882 to 996 s each on 16 vCPUs (AMD EPYC).", "r²SCAN+rVV10 elastic constants in VASP, 6 runs (100 atoms): 1,196 to 1,929 s each on 16 vCPUs (AMD EPYC, Intel Xeon).", "HSE06 levels in VASP, 4 runs (100 atoms): 201 to 364 s each on 16 vCPUs (AMD EPYC, Intel Xeon).", "r²SCAN optical spectrum in VASP, 4 runs (100 atoms): 450 to 952 s each on 16 vCPUs (AMD EPYC, Intel Xeon).", "r²SCAN response to a field in VASP, with no result: 151 s on 16 vCPUs (AMD EPYC)."]}